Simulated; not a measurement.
{"formula": "Gd6AmO12", "space_group": "R-3", "property": "orbital make-up of the electronic states", "method": {"name": "r²SCAN, with Löwdin's projections of the states", "program": "our DFT code", "known_error": "In our tests on 61 crystals, our DFT code and VASP agreed within 0.05 eV on a centre and 1 point on a share nine times in ten, but another choice of orbitals often changes a share by 10 to 60% of itself, and typically moves a centre by 0.1 eV, or by 0.3 for an early metal's d and 0.7 for a metal's p."}, "notes": ["Our DFT code projects the states on free atoms' orbitals, made orthogonal by Löwdin's method, and our own script averages over energy, so counts and shares are approximate.", "A shell's centre is the mean energy of the middle 80% of its filled states, over all its element's atoms, and its marks are the means around their 10% and 90% points. Its count includes its share of the bonds, so a formally empty shell has one too.", "What a shell has below the lowest energy that is counted, as in the 2s bands of N, O and F, is left out, so its count can be short.", "r²SCAN puts Gd's filled 4f states about 3 eV too high, and its empty ones too low.", "Energies are from the valence-band top, and states are counted down to −12 eV. A shell may have gaps between its marks, so its centre is a mean and needn't be a level. Weight in a distant band can pull a mark far out, and the centre too.", "In reality the 5f states of Am are much changed by spin–orbit coupling and by correlation, which are left out, so their figures are only a rough guide.", "The shares of the highest filled and the lowest empty state are means over any states that are degenerate with them. Those within 0.3 eV can differ, since a flatter band nearby can outweigh that state.", "The rest of the states lies in shells that aren't named, such as most elements' outer s, or in no orbital, as between the atoms. Most metals' empty p shells aren't projected on, so their neighbours' counts and shares take in part of that weight.", "The d shells of Gd and Am are wide enough to take in part of the neighbours' states, so their weight in the filled states can be too high.", "These states are calculated without spin–orbit coupling, which would split Gd 4f.", "The remaining notes are on the crystal's structure and ground state.", "Nearly all the compounds of Am from which the hull is built are copies of like elements' compounds, so a missing competing phase is likelier than usual.", "A partly filled 5f shell has several states in r²SCAN, and a calculation can end in one that is up to 0.1 eV per atom above the lowest, with another gap and another ranking of the magnetic orders. In our tests against measurement, r²SCAN bound trivalent americium too weakly, by about 0.8 eV for each Am atom, and tetravalent by 0.4. So it can make americium divalent where it really isn't.", "r²SCAN puts the filled 5f levels of americium too high and the empty ones too low, so the real gap may be much wider than r²SCAN's, as it was by 1.5 to 2 eV in our tests of three dioxides.", "r²SCAN can choose the wrong magnetic order, or give one to a crystal that really has none."], "caution": "The crystal's structure or ground state is in some doubt; see the notes after the results.", "structure": {"cell": {"a": 10.026, "c": 9.537}, "sites": [["Gd", "18f", 0.0414, 0.2536, 0.6431], ["Am", "3a", 0, 0, 0], ["O", "18f", 0.0331, 0.2229, 0.4004], ["O", "18f", 0.0409, 0.1958, 0.889]], "relaxed_in": "r²SCAN", "starting_structure": "a guess, made by putting other elements into another crystal's structure, with its cell estimated from like compounds, by learned potentials and a fit to DFT's volumes"}, "values": {"filled_shells": {"Gd 5d": {"electrons_per_atom": 1.2, "centre_eV": -2.4, "lower_mark_eV": -3.6, "upper_mark_eV": -1.0}, "Gd 4f": {"electrons_per_atom": 7.1, "centre_eV": -2.16, "lower_mark_eV": -2.6, "upper_mark_eV": -1.4}, "Am 6d": {"electrons_per_atom": 1.5, "centre_eV": -3.49, "lower_mark_eV": -4.0, "upper_mark_eV": -2.2}, "Am 5f": {"electrons_per_atom": 5.7, "centre_eV": -1.73, "lower_mark_eV": -3.2, "upper_mark_eV": -0.2}, "O 2p": {"electrons_per_atom": 4.8, "centre_eV": -2.02, "lower_mark_eV": -3.5, "upper_mark_eV": -0.6}}, "shares_within_0.3_eV_of_the_valence_band_top_percent": {"O 2p": 66, "Am 5f": 18, "Gd 4f": 10, "Gd 5d": 3, "the rest": 3}, "shares_within_0.3_eV_of_the_conduction_band_bottom_percent": {"Am 5f": 65, "O 2p": 30, "Gd 5d": 1, "Gd 4f": 1, "the rest": 2}, "shares_of_the_highest_filled_state_percent": {"O 2p": 77, "Gd 4f": 14, "Am 5f": 3, "Gd 5d": 3, "the rest": 3}, "shares_of_the_lowest_empty_state_percent": {"Am 5f": 67, "O 2p": 29, "Gd 5d": 1, "Gd 4f": 1, "the rest": 3}}, "ground_state": {"method": "r²SCAN", "program": "our DFT code", "energy_above_hull_meV_per_atom": 0, "magnetic_order": "antiferromagnetic"}, "notes_on_the_results": {"notes": ["The remaining notes are on the crystal's structure and ground state.", "The ground state's moments on americium are the spins alone, without the orbital moments that spin–orbit coupling brings. The real moments on americium, and their order, may be quite different, or they may vanish.", "The ground state's band edges weren't searched for again with spin–orbit coupling, so its gap with that may be too wide."]}, "run_times": {"this_property": ["Our DFT code, r²SCAN single point with density of states (38 atoms, 75 k-points, 405-point k-mesh for the density of states, spin-polarised): 9.3 min on 16 vCPUs (Intel Xeon)."]}}